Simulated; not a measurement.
{"film": "amorphous In–Ga–Zn oxide (In:Ga:Zn = 3:1:1)", "atoms_in_a_cell": {"In": 42, "Ga": 14, "Zn": 14, "O": 98}, "method": "Plane-wave PAW calculations in our DFT code, on periodic amorphous cells of about 72 metal atoms, which a learned potential quenched and r²SCAN relaxed. The other methods are single points there, and the nuclei are at rest. DD-PBE0 has 1/ε∞ of exact exchange, and HISS is a double range-separated hybrid. DD-RSH-CAM has Thomas and Fermi's range here, counting the d shells, which isn't fitted to ε(q) as the published method's is. In the gaps that share is 0.26 and that range 1.28 Å⁻¹, while for ε∞ DD-PBE0's share is 1.11 over r²SCAN's ε∞ of the cell. The structures are from the one k-point (¼, ¼, ¼), and the levels and masses from a 2×2×2 mesh that includes Γ. Permittivities are by perturbation theory, with the field on a shifted 2×2×2 mesh. The middle of the smooth cutoff is at 540 eV, or 510 in the hybrids and 570 in TASK, and the ageing's trials were at 330.", "film's_making": "The film is modelled by 8 cubic, periodic and stoichiometric cells of 168 atoms, with no surface and no hydrogen of their own. A learned potential cooled each from a melt, at 10 K/ps from 1,900 to 700 K, at no pressure. r²SCAN relaxed the cells to zero pressure, though a cube keeps a shear stress of about 1 GPa, and aged them: it put a vacancy (neutral, and +2) or a proton at each O, or a hydride beside each metal atom, relaxed, undid that and relaxed again, and kept any form that was over 0.04 eV lower with no O–O or metal–metal bond. A wider search can still find lower ones. A sputtered or ALD film isn't made so, and its structure may differ.", "definitions": "The gap is from the highest filled level to the lowest empty one. The former is a localised tail state, so it isn't a Tauc gap. An edge's zero is the electrostatic potential within 0.5 Å of the O nuclei, less the free atom's, as a mean. It depends on the PAW datasets, so only changes between films in one method mean anything. Those aren't band offsets, since the zero moves with O's neighbours, as a core level does. The mass is the mean of three at the conduction band's minimum, with no carriers. The ions' part is harmonic and at fixed strain, and one soft mode can raise it greatly, so a film's is its cells' median. A metal atom is bonded to each O within 2.65 Å for In, 2.4 for Ga and 2.5 for Zn. The number of atoms that a state is spread over is the inverse of the sum of their shares' squares. Bragg strength is the mean of the three largest |⟨exp(ik·r)⟩|², and crystal-like atoms are counted by Steinhardt's q₆, each for the more ordered of the cations and the anions. A cell that passed 0.35 or 25% was dropped.", "known_errors": "In one cell of InGaZnO₄, Γ alone gave gaps within 0.05 eV (1.1%) of this mesh's in r²SCAN, TASK, HSE06, PBE0, DD-RSH-CAM and G₀W₀, and finer meshes raised r²SCAN's ε∞ by 0.4%. G₀W₀'s gap there, at Γ, was 21% wider from HSE06 than from r²SCAN. Before any ageing, eight cells of InGaZnO₄ that were three times as large had mean gaps at Γ 11 ± 4% narrower in r²SCAN and 7 ± 2% in HSE06 than eight of this size (with standard errors). So the gap isn't converged in size, probably since a larger cell holds a deeper tail state. In r²SCAN those cells were 1.3 ± 0.8% denser, and their mean bonds 0.1 to 0.2% longer. For ten cells drawn at random across the films, r²SCAN in VASP (at 600 eV, with its own PAW datasets) gave gaps at Γ 1.2 to 2.7% narrower than our DFT code's, and pressures of 0.8 to 1.1 GPa, which our DFT code's stiffnesses turn into 0.8 to 1.2% more volume. With harder datasets, at 750 eV and Γ alone, one of them had −0.6 GPa.", "lab_check": "Against measured films, r²SCAN's densities of InGaZnO₄, In₂O₃ and Ga₂O₃ were 2.3% off and the peaks of six bond lengths 0.9% (root mean squares), within our bars of 5 and 2%. Ten measured gaps, of eight compositions from In:Ga:Zn 1:0:1 to Ga₂O₃, were compared with the nearest of ours. On average HSE06's were 21% too narrow, which misses our bar of 15%, r²SCAN's 56%, TASK's 25% and those of G₀W₀ on r²SCAN 6%, while HISS's were 8% too wide, DD-PBE0's 9% and DD-RSH-CAM's 34%. A measured gap is an extrapolated onset, which leaves out the tail states that set these. HSE06's changes with composition were off by 18% of the measured changes (0.14 eV), within our bar of 50%. With no bar set, for InGaZnO₄ and Ga₂O₃ the root of DD-PBE0's ε∞ was 3 to 5% under the refractive index at 620 to 980 nm, and that ε∞ with the ions' part was 1 and 10% over the static permittivity. The masses and edges weren't checked.", "cell": 3, "structure_in_r²SCAN": {"cube's_side_Å": 12.9995, "positions_Å": ["In 12.774 0.310 6.631", "In 9.542 6.849 8.594", "In 10.926 10.425 8.025", "In 7.111 10.795 4.052", "In 3.582 2.377 11.327", "In 1.962 1.079 8.770", "In 2.657 5.060 7.140", "In 8.760 3.417 8.881", "In 0.932 1.021 12.549", "In 0.563 6.959 5.081", "In 8.032 3.172 3.610", "In 5.624 7.011 7.974", "In 3.087 3.877 3.178", "In 5.620 0.429 8.370", "In 11.134 11.251 12.015", "In 12.996 4.051 4.179", "In 12.345 11.891 2.628", "In 1.823 0.489 3.678", "In 9.985 9.680 2.404", "In 9.920 7.719 12.726", "In 12.753 8.882 0.844", "In 3.316 2.160 6.207", "In 3.321 8.643 12.847", "In 11.351 4.925 10.678", "In 4.003 11.674 5.477", "In 5.641 3.853 1.070", "In 2.780 9.642 2.994", "In 8.835 12.827 10.179", "In 3.217 10.492 8.521", "In 10.632 8.061 5.187", "In 1.373 4.079 9.880", "In 3.342 8.416 6.016", "In 0.135 7.252 8.184", "In 8.236 6.474 2.879", "In 0.653 10.491 5.307", "In 1.713 11.335 0.418", "In 9.101 4.568 0.597", "In 5.585 0.990 3.480", "In 0.814 4.040 0.357", "In 5.531 4.994 4.921", "In 11.444 2.390 1.937", "In 7.666 5.980 11.374", "Ga 5.262 11.275 1.137", "Ga 5.952 11.110 10.710", "Ga 9.965 1.772 12.095", "Ga 8.086 11.042 12.994", "Ga 4.363 5.718 11.407", "Ga 9.117 0.267 7.309", "Ga 11.916 3.940 7.278", "Ga 11.600 6.199 2.242", "Ga 6.983 2.369 6.330", "Ga 8.534 9.364 10.159", "Ga 6.902 2.507 11.455", "Ga 1.832 6.394 2.133", "Ga 10.524 1.923 5.274", "Ga 9.064 0.014 2.351", "Zn 5.587 3.759 8.459", "Zn 2.696 7.515 9.460", "Zn 3.825 1.205 0.898", "Zn 6.926 8.563 1.117", "Zn 11.471 1.854 9.494", "Zn 8.766 5.069 6.189", "Zn 0.131 12.059 9.915", "Zn 8.239 8.732 6.724", "Zn 3.326 12.345 10.804", "Zn 4.873 6.683 1.736", "Zn 0.064 9.198 10.749", "Zn 10.347 11.326 5.046", "Zn 5.899 8.185 4.455", "Zn 5.650 8.226 11.023", "O 9.752 2.562 0.738", "O 12.417 3.684 9.033", "O 0.259 6.918 1.420", "O 4.519 2.513 2.273", "O 5.166 2.163 7.247", "O 4.335 9.450 4.451", "O 10.285 0.135 5.859", "O 5.117 6.923 5.782", "O 7.323 3.973 7.263", "O 6.731 12.508 9.852", "O 4.189 10.641 10.485", "O 1.497 2.609 3.761", "O 9.587 1.487 8.657", "O 6.293 11.329 12.538", "O 10.483 5.669 12.422", "O 6.955 9.393 5.501", "O 3.583 4.096 5.398", "O 3.597 10.417 1.086", "O 0.091 4.853 6.153", "O 10.688 0.241 11.280", "O 5.855 12.265 4.657", "O 11.605 8.976 12.040", "O 8.679 9.415 0.669", "O 2.023 6.939 6.565", "O 10.854 0.465 2.631", "O 12.461 11.245 6.866", "O 9.424 6.931 6.467", "O 0.316 4.817 11.527", "O 0.201 12.106 12.013", "O 9.129 8.251 3.683", "O 0.902 10.206 2.027", "O 8.728 7.761 11.019", "O 12.483 4.399 2.069", "O 2.331 3.144 7.996", "O 11.634 10.283 3.957", "O 3.435 4.330 10.703", "O 1.171 8.734 9.278", "O 9.925 5.336 2.391", "O 1.990 11.986 9.411", "O 10.130 4.352 7.422", "O 2.892 12.887 12.551", "O 7.477 4.086 12.243", "O 9.367 11.820 8.395", "O 1.642 5.911 8.895", "O 8.109 6.658 0.509", "O 9.037 11.412 3.450", "O 8.993 12.425 0.648", "O 1.602 5.601 3.806", "O 5.407 8.451 12.908", "O 3.998 8.412 8.187", "O 4.512 11.889 7.512", "O 11.196 2.944 3.924", "O 6.383 7.487 2.715", "O 6.744 2.799 9.654", "O 8.829 2.595 5.433", "O 0.072 12.681 4.564", "O 12.388 8.155 6.460", "O 7.364 0.708 7.048", "O 8.947 5.256 9.837", "O 7.659 5.229 4.572", "O 5.853 6.362 10.392", "O 3.508 7.366 11.190", "O 9.696 8.975 8.824", "O 2.432 4.861 1.350", "O 11.857 10.671 9.960", "O 3.701 0.861 4.609", "O 6.177 2.796 4.693", "O 9.872 9.835 6.205", "O 12.501 2.335 0.165", "O 6.537 10.381 2.086", "O 5.349 2.328 12.479", "O 7.748 1.157 2.949", "O 3.999 0.961 9.785", "O 1.412 9.400 12.389", "O 10.424 2.992 10.750", "O 11.796 6.604 4.066", "O 4.569 5.259 8.005", "O 1.885 0.677 6.713", "O 3.110 7.725 1.835", "O 4.775 5.145 2.975", "O 6.710 9.550 10.144", "O 11.524 6.539 9.275", "O 0.983 0.026 1.731", "O 8.989 10.872 11.268", "O 2.480 10.290 6.578", "O 10.943 7.913 1.571", "O 11.369 10.761 1.101", "O 5.009 5.559 0.107", "O 8.230 1.288 11.575", "O 11.917 2.238 6.454", "O 7.460 4.227 1.981", "O 2.412 11.453 4.085", "O 7.501 7.631 8.171", "O 2.422 2.436 0.158", "O 1.535 8.727 4.468", "O 1.536 2.019 10.625", "O 12.764 0.626 8.780", "O 4.858 12.892 1.817"], "greatest_shear_stress_from_being_held_cubic_GPa": 0.9}, "network_in_r²SCAN": {"percent_of_atoms_by_their_number_of_bonds": {"In": {"4": 2, "5": 43, "6": 55}, "Ga": {"4": 86, "5": 14}, "Zn": {"4": 86, "5": 14}, "O": {"2": 1, "3": 44, "4": 54, "5": 1}}, "bonds'_quartiles_Å": {"In–O": [2.114, 2.156, 2.234], "Ga–O": [1.827, 1.866, 1.879], "Zn–O": [1.938, 1.984, 2.049]}, "percent_of_linked_polyhedra_that_share": {"a corner": 75, "an edge": 24, "a face": 1}, "radius_of_a_cell's_widest_void_to_the_nuclei_Å": 2.7, "Bragg_strength": 0.2, "percent_of_crystal-like_atoms": 8, "mean_Bader_charges_e": {"In": 1.94, "Ga": 1.94, "Zn": 1.31, "O": -1.29}}, "edge_states_in_HSE06": {"highest_filled": {"atoms_that_it_is_spread_over": 10, "percent_on": {"In": 3, "Ga": 1, "Zn": 14, "O": 83}}, "lowest_empty": {"atoms_that_it_is_spread_over": 152, "percent_on": {"In": 35, "Ga": 6, "Zn": 7, "O": 52}}}, "warnings_on_these_values": ["permittivities: soft_polar_mode"], "values": {"gap, in eV": {"r²SCAN": 1.14, "TASK": 2.02, "HSE06": 2.22, "HISS": 3.12, "DD-PBE0": 3.01, "DD-RSH-CAM": 3.82, "G₀W₀ on r²SCAN": 2.59}, "valence edge against a reference at the O atoms, in eV": {"r²SCAN": -10.18, "TASK": -10.65, "HSE06": -11.0, "HISS": -12.0, "DD-PBE0": -11.48, "DD-RSH-CAM": -12.32}, "conduction edge against a reference at the O atoms, in eV": {"r²SCAN": -9.04, "TASK": -8.63, "HSE06": -8.78, "HISS": -8.88, "DD-PBE0": -8.48, "DD-RSH-CAM": -8.5}, "electron's effective mass, in m₀": {"r²SCAN": 0.217, "TASK": 0.268, "HSE06": 0.24}, "optical permittivity ε∞": {"r²SCAN": 4.23, "DD-PBE0": 3.83}, "ions' part of the static permittivity": {"r²SCAN": 10.2}, "density, in g/cm³": {"r²SCAN": 6.26}, "mean In–O bond, in Å": {"r²SCAN": 2.185}, "mean Ga–O bond, in Å": {"r²SCAN": 1.868}, "mean Zn–O bond, in Å": {"r²SCAN": 2.009}, "mean number of bonds of In": {"r²SCAN": 5.52}, "mean number of bonds of Ga": {"r²SCAN": 4.14}, "mean number of bonds of Zn": {"r²SCAN": 4.14}, "mean number of bonds of O": {"r²SCAN": 3.55}}, "ageing_in_r²SCAN": {"trials": 370, "of_which_lowered_the_cell": 3, "lower_forms_taken": 2, "each_cell's_fall_in_energy_eV": [0.23], "like_trials_afterwards_at_random_sites": 24, "falls_of_over_0.04_eV_in_those": []}, "note_on_the_runs": "A run of the ageing, or of its test, holds dozens to hundreds of relaxations, of which only the longest gives the steps and atoms below. A figure in a warning there is one run's.", "run_times": ["anneals by molecular dynamics, and relaxations with a learned potential, and not DFT, 7 runs (168 atoms): 155 to 1,189 s each on one shared H100.", "r²SCAN relaxation of the atoms and the volume, in our DFT code (168 atoms): 41 s on 16 vCPUs (AMD EPYC).", "r²SCAN relaxations that age the cell, in our DFT code (167 atoms): 1,170 s on one H200.", "r²SCAN relaxation of the atoms and the volume, in our DFT code (168 atoms): 10 s on one H200.", "permittivities by perturbation theory, in r²SCAN and then DD-PBE0, in our DFT code (168 atoms): 170 s on one H200.", "single points in r²SCAN, TASK, HSE06, HISS, DD-PBE0, DD-RSH-CAM, with the search for lower states, in our DFT code (168 atoms): 192 s on one H200.", "G₀W₀ on r²SCAN, in our DFT code (168 atoms): 48 s on one H200.", "effective masses by perturbation theory, in r²SCAN, TASK and HSE06, in our DFT code (168 atoms): 26 s on one H200.", "r²SCAN relaxations that test the cell's ageing, in our DFT code (167 atoms): 92 s on one H200."]}